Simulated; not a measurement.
{"formula": "Sr2RuN2", "space_group": "C2/m", "property": "band gap", "method": {"name": "HSE06, without phonons or spin–orbit coupling", "program": "dft", "known_error": "In our tests HSE06 left no gap in two magnets that are measured to have one of about 1 eV or more."}, "notes": ["The calculation keeps the crystal's symmetry, so it could miss a gap that needs orbitals or charges to order, or atoms to pair.", "Spin–orbit coupling, which is left out, can open a gap in a partly filled 4d or 5d shell.", "An atomic sphere holds only a third to three quarters of a 4d or 5d ion's spin.", "The remaining notes are on the crystal's structure and ground state.", "r²SCAN can give a metal moments that are too large, or that the real one lacks, and can choose the wrong order."], "caution": "The crystal's structure or ground state is in some doubt; see the notes after the results.", "values": {"band_gap_eV": 0.0, "sizes_of_the_largest_moments_within_atomic_spheres_μB": {"Ru": 0.85, "N": 0.21}}, "structure": {"cell": {"a": 11.534, "b": 5.309, "c": 7.034, "beta": 120.79}, "sites": [["Sr", "4i", 0.038, 0, 0.2797], ["Sr", "4i", 0.3172, 0, 0.8846], ["Ru", "4i", 0.3691, 0, 0.3729], ["N", "4i", 0.1888, 0, 0.1185], ["N", "4i", 0.4885, 0, 0.7042]], "relaxed_in": "r²SCAN", "starting_structure": "a calculated one from the Alexandria database"}, "ground_state": {"method": "r²SCAN", "program": "dft", "energy_above_hull_meV_per_atom": 77, "band_gap_eV": 0.0, "magnetic_order": "antiferromagnetic"}, "notes_on_the_results": {"notes": ["The valence and conduction bands overlap, by at least 0.03 eV.", "The remaining notes are on the crystal's structure and ground state.", "Another structure of this formula, one from the Materials Project in space group I4/mmm, lies 15 meV per atom below the crystal.", "The ground state's bands, in r²SCAN, touch or overlap only slightly, and that functional can close a real gap.", "The ground state leaves out spin–orbit coupling, which is strong on Ru, and can change or remove the moments, and with them the order and any gap."]}, "run_times": {"this_property": ["HSE06 single point with band energies (20 atoms, 48 k-points, bands at 10 k-points, spin-polarised): 3.0 min on 16 vCPUs (Intel Xeon).", "HSE06 single point with band energies (20 atoms, 48 k-points, bands at 10 k-points, spin-polarised): 3.7 min on 32 vCPUs (Intel Xeon).", "PBEsol+U single point, 4 runs (20 atoms, 8 k-points, spin-polarised): 10 to 19 s each on 4 vCPUs (Intel Xeon), summing to 57 s.", "PBEsol+U search for the lowest filling of the orbitals (20 atoms, 8 k-points, spin-polarised, light settings): 93 s on 4 vCPUs (Intel Xeon).", "Together these used 2.9 vCPU-hours."]}}